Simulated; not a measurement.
{"formula": "Ag8GeS6", "space_group": "Pna2_1", "property": "relaxed structure and ground state", "method": {"name": "vdW-DF2", "program": "VASP 6.6.1", "in_general": "The crystal is relaxed with density functional theory in VASP, a plane-wave PAW code, using vdW-DF2, a nonlocal van der Waals functional, with spin. DFT starts from a learned potential's guess (PET-MAD or PET-OMat) where that lies near the starting structure, and from the starting structure too where the guess goes far. A few collinear magnetic orders are tried wherever a moment survives, and the relaxation keeps the starting symmetry unless such an order lowers it. All this is at 0 K, for perfectly ordered crystals, without zero-point energy, spin–orbit coupling or a Hubbard U. VASP gives the energies, forces and stresses, and our own optimiser moves the atoms and the cell, with the stress corrected for the finite cutoff."}, "values": {"volume_Å3_per_atom": 23.49, "density_g_per_cm3": 5.32, "formation_energy_eV_per_atom": -0.211, "band_gap_eV": 0.43, "least_direct_gap_eV": 0.43, "magnetic_order": "none"}, "structure": {"cell": {"a": 15.922, "b": 7.924, "c": 11.172}, "sites": [["Ag", "4a", 0.0154, 0.019, 0], ["Ag", "4a", 0.0637, 0.2383, 0.2143], ["Ag", "4a", 0.0669, 0.553, 0.9154], ["Ag", "4a", 0.0949, 0.6369, 0.5687], ["Ag", "4a", 0.1254, 0.2705, 0.7522], ["Ag", "4a", 0.2306, -0.012, 0.9673], ["Ag", "4a", 0.2362, 0.8872, 0.5946], ["Ag", "4a", 0.239, 0.6294, 0.8095], ["Ge", "4a", 0.1231, 0.7443, 0.236], ["S", "4a", 0.0076, 0.7345, 0.1131], ["S", "4a", 0.1125, 0.8017, 0.7591], ["S", "4a", 0.1293, 0.2534, -0.0107], ["S", "4a", 0.1161, 0.5105, 0.3601], ["S", "4a", 0.1243, 0.9829, 0.3555], ["S", "4a", 0.2413, 0.7283, 0.1191]], "relaxed_in": "vdW-DF2", "starting_structure": "a measured one from the Crystallography Open Database", "before_relaxation": {"space_group": "Pna2_1", "cell": {"a": 15.149, "b": 7.476, "c": 10.589}, "sites": [["Ag", "4a", 0.0169, 0.0104, 0], ["Ag", "4a", 0.0622, 0.2257, 0.2348], ["Ag", "4a", 0.0677, 0.5617, 0.9165], ["Ag", "4a", 0.0813, 0.5908, 0.5939], ["Ag", "4a", 0.127, 0.2231, 0.7741], ["Ag", "4a", 0.2237, 0, 0.9797], ["Ag", "4a", 0.2273, 0.8842, 0.5822], ["Ag", "4a", 0.2412, 0.6277, 0.8034], ["Ge", "4a", 0.1243, 0.7285, 0.2495], ["S", "4a", 0.0046, 0.73, 0.1295], ["S", "4a", 0.1136, 0.8131, 0.763], ["S", "4a", 0.1224, 0.2668, 0.009], ["S", "4a", 0.1225, 0.49, 0.3725], ["S", "4a", 0.1274, 0.9684, 0.3741], ["S", "4a", 0.2418, 0.7335, 0.1275]]}}, "measured": ["Measured at an unlisted temperature: a = 15.149 Å, b = 7.476 Å and c = 10.589 Å (Eulenberger, Monatshefte für Chemie - Chemical Monthly, 1977; COD 9009692). The relaxed volume is 17.5% larger. In the measured cell, the relaxed fractional coordinates put the farthest atom 0.43 Å from its measured place. One Ag atom's 3 nearest Ag in the measured crystal lie at a mean of 3.14 Å, and in the relaxed one the same atoms lie at a mean of 3.55 Å. One Ag atom's 4 nearest S in the measured crystal lie at a mean of 2.66 Å, and in the relaxed one the same atoms lie at a mean of 2.90 Å. Either the calculation or the measurement may be at fault, since published coordinates are often much less sure than the cell."], "notes_on_the_results": {"notes": ["Relaxed Ag₈GeS₆: space group Pna2_1, 60 atoms in the primitive cell, 23.49 Å³ per atom, 5.32 g/cm³", "Neighbours: Ag1 has 3 S (1 at 2.59, 1 at 2.60 and 1 at 2.75 Å) and 3 Ag (1 at 3.06, 1 at 3.33 and 1 at 3.45 Å). Ag2 has 4 S at 2.73 to 2.87 Å and 4 Ag at 3.06 to 3.48 Å [AgS₄ tetrahedron, angles 97 to 123°]. Ag3 has 4 S at 2.70 to 3.02 Å and 4 Ag (2 at 3.03 to 3.05 and 2 at 3.44 to 3.48 Å). Ag4 has 2 S at 2.51 and 2.56 Å (164° apart) and 7 Ag at 3.01 to 3.59 Å. Ag5 has 3 S (1 at 2.61, 1 at 2.63 and 1 at 2.65 Å) and 1 Ag at 3.03 Å [AgS₃, with angles of 108, 123 and 127°]. Ag6 has 4 S (3 at 2.66 to 2.72 and 1 at 3.34 Å) and 4 Ag at 3.22 to 3.51 Å. Ag7 has 4 S (3 at 2.66 to 2.78 and 1 at 3.30 Å) and 2 Ag at 3.01 and 3.15 Å [AgS₄, with angles of 86 to 140°; 1 more S at 3.91 Å]. Ag8 has 2 S at 2.50 and 2.52 Å (174° apart) and 5 Ag at 3.05 to 3.43 Å. Ge has 4 S (2 at 2.30, 1 at 2.31 and 1 at 2.32 Å) [GeS₄ tetrahedron]. S1 and S6 have 1 Ge at 2.30 Å and 3 Ag at 2.59 to 2.80 Å. S2 has 6 Ag (5 at 2.50 to 2.87 and 1 at 3.34 Å). S3 has 6 Ag at 2.60 to 2.73 Å. S4 has 1 Ge at 2.32 Å and 4 Ag at 2.56 to 3.02 Å. S5 has 1 Ge at 2.31 Å and 4 Ag (3 at 2.52 to 2.75 and 1 at 3.30 Å). The shortest Ag–Ge distance is 3.82 Å.", "DFT ends in this structure both from the starting structure and from a learned potential's guess.", "Formation energy: −0.211 eV per atom, from fcc Ag (space group Fm-3m), Ge (space group Fd-3m) and orthorhombic S₈ (space group Fddd).", "Magnetism: no moments survive from a start with parallel spins.", "Band gap (vdW-DF2): 0.43 eV, direct, at Γ."]}, "run_times": {"this_calculation": ["The learned potential PET-MAD, first guess at the structure, which DFT may not use (60 atoms): 21 s on 4 vCPUs (AMD EPYC).", "VASP, vdW-DF2 single point, 5 runs (60 atoms): from 11 min (4 k-points, spin-polarised, light settings) to 48 min (32 k-points) on 32 vCPUs, summing to 2.5 h.", "The learned potential PET-OMat, finite-difference Hessian to precondition DFT's relaxation, 2 runs (60 atoms): 23 to 24 s each on 4 vCPUs (AMD EPYC).", "VASP, vdW-DF2 relaxation, 2 runs (60 atoms): 2.0 h (12 k-points, 9 steps) and 2.1 h (4 k-points, 15 steps) on 32 vCPUs (AMD EPYC).", "VASP, vdW-DF2 single point with band energies (60 atoms, 16 k-points, bands at 46 k-points): 2.1 h on 32 vCPUs (AMD EPYC).", "Together these used 280 vCPU-hours."]}}